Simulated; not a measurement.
{"material": "amorphous Ga₁₃Se₈₇", "nominal_atomic_percent": {"Ga": 13.0, "Se": 87.0}, "how_its_cells_were_made": "A learned potential (a NEP) cooled 6 melts of about 100 atoms (starting temperature 1200 K) at 0.7 K/ps, under 0.3 GPa, and another, PET-MAD, annealed them. VASP, in r²SCAN+rVV10 without spin, then relaxed each glass's atoms and volume at 0 K. The melts were cooled under a load, which was chosen to bring six trial glasses near their measured densities. So fast a quench leaves more disorder than a real glass has, and the composition may really crystallise or unmix.", "cell": "Number 5 of 6. One cell's values scatter about the glass's.", "atoms_in_the_cell": {"Ga": 14, "Se": 89}, "structure": {"method": "A learned potential's quench, last relaxed in r²SCAN+rVV10 by our DFT code.", "cubic_cell_side_angstrom": 14.392, "positions_angstrom": {"Ga": [[9.17, 11.24, 11.29], [10.52, 1.47, 11.28], [13.98, 14.24, 8.44], [10.83, 9.04, 13.53], [2.7, 1.36, 13.83], [13.81, 6.8, 13.96], [8.13, 11.09, 0.43], [13.17, 5.57, 6.73], [10.89, 5.33, 12.35], [13.54, 1.01, 13.99], [11.45, 12.82, 14.09], [12.55, 3.47, 9.47], [7.43, 8.16, 12.54], [14.33, 2.37, 6.25]], "Se": [[2.6, 4.03, 10.96], [1.01, 3.94, 4.72], [8.32, 0.56, 11.21], [2.95, 13.44, 6.84], [4.12, 14.04, 0.29], [0.27, 11.79, 3.85], [8.68, 8.7, 0.16], [7.39, 11.88, 12.69], [2.43, 9.73, 1.68], [13.75, 2.36, 1.6], [10.27, 11.05, 4.55], [5.29, 4.89, 4.58], [11.06, 11.06, 8.33], [10.1, 12.05, 1.45], [2.35, 10.5, 13.86], [4.52, 9.36, 9.18], [4.28, 2.53, 11.94], [2.48, 11.67, 2.98], [1.44, 1.36, 1.99], [7.18, 2.21, 9.92], [5.71, 5.8, 14.12], [14.07, 5.22, 10.1], [2.17, 7.77, 6.83], [9.71, 0.69, 3.53], [13.74, 13.69, 2.8], [6.88, 2.12, 1.2], [12.66, 1.17, 10.19], [0.19, 8.77, 5.91], [11.98, 9.32, 4.21], [12.22, 3.39, 7.08], [9.58, 5.01, 14.28], [6.29, 6.91, 7.97], [7.68, 5.93, 2.59], [8.62, 14.02, 5.34], [8.39, 0.24, 1.68], [9.18, 2.5, 6.88], [10.94, 7.75, 11.41], [9.59, 12.62, 9.39], [11.41, 11.08, 12.34], [6.53, 11.51, 2.2], [14.39, 8.14, 12.06], [6.34, 11.71, 6.98], [1.06, 6.4, 1.26], [12.6, 13.45, 6.65], [3.07, 3.21, 1.24], [8.84, 7.54, 3.84], [6.09, 0.71, 13.91], [13.12, 4.73, 12.92], [0.14, 10.24, 13.14], [5.83, 9.34, 2.75], [7.22, 1.37, 6.06], [10.31, 3.85, 10.5], [4.31, 5.67, 8.05], [7.99, 5.55, 8.77], [4.32, 3.18, 5.89], [2.55, 0.18, 4.81], [0.83, 5.44, 8.0], [2.67, 10.1, 10.36], [7.21, 5.78, 12.29], [11.11, 0.87, 13.6], [1.19, 1.55, 8.06], [1.14, 10.95, 8.75], [10.8, 4.55, 3.41], [6.18, 11.0, 9.31], [12.05, 7.9, 0.9], [13.81, 13.02, 0.24], [5.37, 9.26, 12.96], [6.99, 8.69, 4.69], [4.07, 7.28, 13.39], [8.74, 4.74, 6.63], [13.02, 0.7, 5.0], [4.05, 0.54, 10.75], [0.84, 1.46, 12.41], [4.22, 11.53, 6.14], [8.54, 3.87, 3.43], [4.49, 1.37, 4.33], [13.34, 8.75, 7.9], [3.56, 8.24, 4.94], [0.11, 12.59, 10.09], [11.54, 4.31, 1.16], [3.76, 5.95, 10.41], [9.67, 10.19, 6.61], [1.97, 4.73, 14.26], [13.2, 9.65, 2.27], [3.61, 6.26, 3.66], [11.6, 7.2, 7.42], [13.78, 5.58, 4.4], [5.58, 0.95, 8.88], [8.84, 8.79, 10.6]]}}, "density": {"method": "The volume that VASP's r²SCAN+rVV10 gave after the learned potential's quench.", "known_error": "It was about 4% under the measured density in 32 chalcogenide glasses and films.", "g_per_cm3": 4.46}, "thermal_conductivity": {"method": "Calculated by the harmonic theory of Allen and Feldman, in r²SCAN+rVV10 without spin, by our plane-wave PAW DFT code. That relaxed the cell's atoms again at its volume, to 0.003 eV/Å, and found its force constants by perturbation theory, at 420 eV and Γ. They were interpolated to 4×4×4 wavevectors. The long-ranged forces of the Born charges are left out in this cell, where the filled and empty levels at that k-point, which may be a defect's, lie within 0.5 eV, and the levels there are smeared by 0.05 eV. A mode's diffusivity sums its couplings to the others by the heat flux, and we gave that sum's delta function a Gaussian's standard deviation of 0.35 meV, which is four spacings of the lower half of the modes. The modes have Bose–Einstein statistics, and the structure is frozen at every temperature. Anharmonicity, the long free paths of sound waves, any electrons' heat and a film's interfaces are left out.", "known_error": "It usually reads low, and it failed its check on changes. For about 35 chalcogenide glasses and films at room temperature, it gave a median of about 0.75 of the measured value, and 0.6 to 1.15 for eight in ten. Most bulk selenides read about 0.7, as did Ge₂Sb₂Te₅, the best-measured film, while one laboratory's films and two Te-rich glasses mostly read high. It followed the changes among bulk Ge–Ga–Se glasses, but among like tellurides it did worse than assuming none. Other temperatures are unchecked, and many such glasses soften or crystallise below 600 K.", "at_300_k_w_per_m_k": 0.149, "along_x_y_and_z_at_300_k_w_per_m_k": [0.148, 0.153, 0.147], "by_temperature_w_per_m_k": {"100 K": 0.136, "150 K": 0.144, "200 K": 0.147, "250 K": 0.148, "300 K": 0.149, "400 K": 0.15, "500 K": 0.151, "600 K": 0.151}}, "run_times": ["r²SCAN+rVV10 relaxation, perturbation theory and Allen–Feldman sums in our DFT code (103 atoms): 4,500 s on 16 vCPUs (AMD EPYC)."]}